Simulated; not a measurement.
{"formula": "BiTa(P2O7)2", "space_group": "P2_1/c", "property": "refractive index and optical absorption", "method": {"name": "r²SCAN by independent particles, moved to HSE06's gap, without excitons, local fields, phonons or spin–orbit coupling", "program": "dft", "known_error": "In our tests on 54 crystals with direct gaps over 1.2 eV, it missed the refractive index measured below the gap by 3% on average, while Abbe numbers were about a quarter too high, and absorption near the edge was often only half the measured."}, "notes": ["If p, d or f levels of Bi form a band edge, spin–orbit coupling mixes them, which can brighten a weak or forbidden transition, though not one that parity forbids.", "The onsets share the error of HSE06's gap. In our tests on 35 oxides of early transition metals to which it gave over 4 eV, HSE06's gap was always wider than the measured one, mostly an edge of absorption, by 1.0 eV on average."], "caution": "Some of these results are doubtful; see the notes after them.", "structure": {"cell": {"a": 8.607, "b": 8.44, "c": 8.457, "beta": 91.13}, "sites": [["Bi", "2a", 0, 0, 0], ["Ta", "2d", 0.5, 0, 0.5], ["P", "4e", 0.1285, 0.0876, 0.6009], ["P", "4e", 0.4117, 0.6162, 0.6134], ["O", "2b", 0.5, 0, 0], ["O", "2c", 0, 0, 0.5], ["O", "4e", 0.1041, 0.2374, 0.0873], ["O", "4e", 0.1312, 0.0211, 0.7652], ["O", "4e", 0.2407, 0.605, 0.5915], ["O", "4e", 0.2797, 0.0373, 0.5165], ["O", "4e", 0.4689, 0.5714, 0.7801], ["O", "4e", 0.4759, 0.7195, 0.0752]], "relaxed_in": "r²SCAN", "starting_structure": "a calculated one from the Materials Project"}, "values": {"refractive_index_at_long_wavelengths": 1.69, "electronic_permittivity": 2.84, "refractive_index_at_589_nm": 1.71, "refractive_index_at_589_nm_by_polarisation": {"along b": 1.7, "at 27° from c": 1.7, "at 26° from a": 1.74}, "birefringence_at_long_wavelengths": 0.039, "birefringence_at_589_nm": 0.045, "abbe_number": 35, "onset_of_direct_absorption_at_1_per_μm_eV": 4.97, "onset_above_band_gap_eV": 0.36, "onset_of_direct_absorption_at_10_per_μm_eV": 5.11, "direct_absorption_at_589_nm_per_μm": 0, "efficiency_of_an_ideal_solar_cell_0.5_μm_thick_by_direct_absorption_percent": 0.0}, "ground_state": {"method": "r²SCAN", "program": "dft", "energy_above_hull_meV_per_atom": 23, "magnetic_order": "none"}, "notes_on_the_results": {"notes": ["Every transition is moved up by 0.95 eV, which makes the least direct gap 4.67 eV, as in HSE06. The band gap in HSE06 is 4.61 eV, and without phonons nothing is absorbed between the two.", "The transition across r²SCAN's least direct gap, at Γ, is forbidden or nearly so: its Kane energy 2|p|²/m is under 0.01 eV. The first transition at that point whose mean Kane energy is 1 eV or more lies 1.37 eV higher.", "Direct absorption that is under 1 per μm, but can still matter in a thick piece, begins at the least direct gap of 4.67 eV.", "The polarisations' onsets lie close together: their spread, from where one reaches 1 per μm to where all do, is 0.06 eV.", "Up to 12 eV, the mean ε₂, smoothed by 0.1 eV, has peaks of 2.6 at 6.2 eV, 2.7 at 7.9 eV and 1.5 at 9.4 eV.", "Spin–orbit coupling, which is left out, narrows the least direct gap by 0.08 eV, and may move the onsets by as much.", "The remaining notes are on the crystal's structure and ground state.", "Without spin–orbit coupling, a wide gap in r²SCAN of an oxide of Bi is typically within about 10% of the measured edge of absorption."]}, "run_times": {"this_property": ["HSE06 single point with band energies (40 atoms, 12 k-points, bands at 6 k-points): 40 s on 16 vCPUs (AMD EPYC).", "r²SCAN single point with independent-particle optics (40 atoms, 36 k-points, 18-point k-mesh for the optics, 269 bands, k·p interpolation between the k-points): 50 s on 16 vCPUs (AMD EPYC).", "r²SCAN single point with independent-particle optics (40 atoms, 36 k-points, 1 k-point for the optics, 82 empty bands): 24 s on 16 vCPUs (AMD EPYC).", "Together these used 30 vCPU-minutes."]}}